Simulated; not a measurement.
{"formula": "TeF4", "space_group": "P2_12_12_1", "property": "electronic permittivity and Born charges", "method": {"name": "HSE06 perturbation theory, with the ions held, on the structure from r²SCAN+rVV10", "program": "dft", "known_error": "In our tests of HSE06 on 19 crystals without moments, the electronic permittivity was typically 2% from the measured one, and at worst 35% too low."}, "notes": ["Those differ slightly, which adds to the error of any difference between the runs, and can by itself fail a check.", "The indices and the reflectance, at normal incidence, hold well below the gap and above the vibrations, and the polarisability is by Clausius and Mossotti's relation. A single permittivity is a mean over directions, and the single index and the reflectance follow from the mean electronic permittivity. The principal indices are listed lowest first, and the birefringence is their spread.", "Tensors have x along a and y in the plane of a and b, and a Born tensor is that of the atom at its site's listed position, with a row for each direction of the field. An element's sites are numbered in the structure's order.", "The structure's stability wasn't tested in HSE06.", "The values leave out spin–orbit coupling.", "The remaining notes are on the crystal's structure and ground state.", "The gap of a halide in r²SCAN+rVV10 is typically 25 to 35% too narrow, by our tests.", "With spin–orbit coupling a gap in r²SCAN+rVV10 is usually too narrow, so it needn't be nearer the real one than the gap without."], "caution": "Some of these results are doubtful; see the notes after them.", "structure": {"cell": {"a": 4.894, "b": 6.444, "c": 8.974}, "sites": [["Te", "4a", 0.1484, -0.0064, 0.3707], ["F", "4a", 0.1214, 0.678, 0.252], ["F", "4a", 0.0099, 0.1161, 0.9391], ["F", "4a", 0.1641, 0.974, 0.6913], ["F", "4a", 0.2113, 0.745, 0.926]], "relaxed_in": "r²SCAN+rVV10", "starting_structure": "a measured one from the Crystallography Open Database"}, "values": {"electronic_permittivity": 2.62, "refractive_index": 1.62, "principal_refractive_indices": [1.56, 1.617, 1.675], "birefringence": 0.115, "reflectance_below_the_gap": 0.056, "electronic_polarisability_Å3_per_formula_unit": 5.92, "electronic_permittivity_tensor": [[2.43, 0, 0], [0, 2.81, 0], [0, 0, 2.62]], "born_charges_e": [{"site": "Te", "mean": 4.51, "tensor": [[4.12, -0.04, 0.37], [-0.91, 5.21, -0.02], [0.73, 0.24, 4.21]]}, {"site": "F1", "mean": -1.47, "tensor": [[-0.95, -0.81, -0.52], [-0.67, -2.21, -1.21], [-0.42, -1.11, -1.24]]}, {"site": "F2", "mean": -1.08, "tensor": [[-1.64, 0.35, 0.26], [0.73, -0.85, -0.26], [0.6, -0.3, -0.74]]}, {"site": "F3", "mean": -0.96, "tensor": [[-0.75, -0.1, -0.47], [0.05, -0.59, 0], [-0.46, -0.1, -1.54]]}, {"site": "F4", "mean": -1.0, "tensor": [[-0.77, -0.44, 0.13], [-0.55, -1.56, 0.25], [0.35, 0.6, -0.68]]}]}, "ground_state": {"method": "r²SCAN+rVV10", "program": "dft", "energy_above_hull_meV_per_atom": 0, "magnetic_order": "none"}, "notes_on_the_results": {"notes": ["The field's k-mesh was a little too coarse. So HSE06's response is corrected by two thirds of the change that r²SCAN shows from that mesh to a converged one, since HSE06's electronic permittivity changed by about that share in our tests. Uncorrected, the mean electronic permittivity is 2.61.", "The remaining notes are on the crystal's structure and ground state.", "Its volume ends 12% smaller and its cell's a ends 9% shorter than in the measured structure from which it began. The calculation leaves out thermal and zero-point expansion."]}, "run_times": {"this_property": ["HSE06 single point (20 atoms, 12 k-points): 20 s on 16 vCPUs (AMD EPYC).", "HSE06 DFPT permittivity and Born charges with their ground state (20 atoms, 12 k-points): 7.7 min on 16 vCPUs (AMD EPYC).", "r²SCAN DFPT permittivity and Born charges with their ground state (20 atoms, 12 k-points): 1.9 min on 4 vCPUs (AMD EPYC).", "r²SCAN DFPT permittivity and Born charges with their ground state (20 atoms, 36 k-points, further k-points of its own for the field's response): 47 s on 4 vCPUs (Intel Xeon 6975P-C).", "Together these used 2.3 vCPU-hours."]}}